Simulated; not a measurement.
{"material": "P4/mmm MnPd(001) on Fm-3m Ni(100)", "family": "joints between two conductors", "design": {"substrate": "Ni", "film": "MnPd", "fit": 1}, "method": "One abrupt interface between two stoichiometric slabs in vacuum, at 0 K, with the film strained to the substrate. Indices are on the axes of each space group's standard setting. Each crystal was relaxed beforehand in r²SCAN+rVV10 in VASP. The learned potential PET-MAD ranked its faces and endings, and with D3 chose the arrangement, and but for magnetic metals and some other magnets set the film's thinning and inner displacements and each slab's far face, which DFT holds as they are. r²SCAN+rVV10 in our DFT code (PAW, 480 eV, dipole correction) relaxed up to 6 Å on each side of the interface, and the same atoms of each slab alone, for up to three pairs of endings. The values are those of the pair with the highest work of separation less the cost of its two cuts, which is the potential's less what the bare slabs gain in DFT.", "check_against_measurements": {"summary": "The works were compared with published values for 30 pairs. The 6 pairs of solid elements, whose values rest on estimated surface energies, were 0.27 J/m² off (root mean square), but the 24 of a metal on a carbide, nitride or boride, mostly measured as liquid drops and then raised by 28% (the median by which the solid metals' calculated surface energies exceed their liquids' measured surface tensions), were 1.3 J/m² too high on average, and their differences hardly beat predicting none (1.15 against 1.26 J/m²). The work functions of 41 faces, nearly all of elements, were 0.31 eV off, and 0.11 eV too low on average. Works between other compounds, and the distance, are unchecked. About a fifth of the library was added after this comparison: most of its magnets, ordered alloys and semimetals, every crystal of over 24 atoms, and those with Pr, Nd or a noble gas.", "properties": {"work of separation": {"bar": "missed, with an error in a change of 1.18 J/m², against a bar of 0.45 and 1.44 for predicting no change", "least_change_taken_as_resolved": "1.45 J/m²"}, "contact potential": {"bar": "missed, with an error in a change of 0.41 eV, against a bar of 0.30 and 0.82 for predicting no change", "least_change_taken_as_resolved": "0.45 eV"}}}, "warnings": ["r²SCAN often makes a magnetic metal's moments too large, as it may MnPd's.", "Only one relative direction of the two magnets' spins was tried.", "Nothing tests how far the two crystals would react in time, or whether this interface could be grown. Other faces, endings or oxygen contents can give very different values."], "substrate": {"formula": "Ni", "space_group": "Fm-3m", "lattice_lengths_A": [3.469, 3.469, 3.469], "face": "(100)", "cells_in_the_ending": 1, "outer_planes_before_relaxing": "Ni, Ni at 1.7 Å", "bare_work_function_eV": 5.05}, "film": {"formula": "MnPd", "space_group": "P4/mmm", "lattice_lengths_A": [2.842, 2.842, 3.6], "face": "(001)", "cells_in_the_ending": 1, "outer_planes_before_relaxing": "Mn₂, Pd₂ at 1.8 Å", "on_the_relaxed_bare_face": "each element's outermost atom lies at a depth of 0.0 Å for Mn and 1.9 Å for Pd", "note": "The lattice lengths are the unstrained crystal's, and the bare levels the strained film's.", "bare_work_function_eV": 4.63}, "fit": "2 cells of MnPd(001) on 5 of Ni(100), with [100] along [01-3], in 30.1 Å² and 67 atoms; the film is strained by −3.5% and −3.5% in the plane and +3.8% along its normal", "values": {"work_of_separation_J_per_m2": 4.33, "shortest_distance_across_A": 2.36, "contact_potential_eV": -0.42}, "standard_errors": {}, "definitions": {"work_of_separation_J_per_m2": "The energy to part the interface into two relaxed slabs, with the film still strained.", "shortest_distance_across_A": "The shortest distance between an atom of the substrate and one of the film.", "contact_potential_eV": "The film's work function less the substrate's, on the bare faces that join."}, "search": ["the learned potential PET-MAD, with D3's dispersion, relaxed 32 placings of 2 pairs of endings, and has a work of separation of 6.35 J/m² for this one", "MnPd ends, before relaxing and in one cell of its face, in Mn₂, Pd₂ at 1.8 Å", "the potential has no spin, and was given V in place of Mn", "in the search, ferromagnetic Ni kept its bulk's structure throughout", "in the search, magnetic MnPd kept its bulk's structure throughout"], "other_endings": [], "bonding": "shortest distance across 2.36 Å (Mn–Ni, the film's atom first); contacts within 1.17 times their covalent radii and 0.7 Å of both atoms' shortest: Mn–Ni 53.2 per nm² at 2.36–2.99 Å", "magnetism": ["bulk MnPd is antiferromagnetic, with 4.1 µB on Mn, which came lowest from 6 collinear starts in VASP's r²SCAN before it was relaxed, by 89 meV for each magnetic atom; longer and non-collinear orders weren't tried, and the real crystal's may differ", "in our DFT code's spheres, which differ from VASP's, its magnetic atoms nearest the interface have 3.7 to 3.9 µB on Mn, against 4.2 µB on Mn at the bare face; inside the slab they have 4.0 µB on Mn", "MnPd's cells are counted as magnetic ones, and its slab's moments needn't cancel", "with spins started as in the bulk, the joined cell has 24.0 µB, and its parts 26.2"], "moments_of_the_structures_atoms_bohr_magnetons": [0.88, 0.81, 0.8, 0.8, 0.82, 0.77, 0.45, 0.87, 0.82, 0.79, 0.79, 0.82, 0.77, 0.53, 0.88, 0.81, 0.8, 0.79, 0.81, 0.77, 0.43, 0.87, 0.81, 0.79, 0.79, 0.82, 0.77, 0.52, 0.88, 0.82, 0.8, 0.79, 0.82, 0.77, 0.46, -0.0, -0.0, 4.04, -4.04, -0.0, -0.0, 4.03, -4.03, -0.0, 0.0, 3.98, -3.98, -0.02, -0.09, 3.73, -3.85, -0.0, -0.0, 4.04, -4.04, -0.0, -0.0, 4.03, -4.03, -0.0, -0.0, 3.98, -3.98, -0.01, 0.06, 3.73, -3.86], "structure": {"cell_A": [[2.453, 4.906, 0.0], [-4.906, 2.453, 0.0], [0.0, 0.0, 40.32]], "symbols": "Ni Ni Ni Ni Ni Ni Ni Ni Ni Ni Ni Ni Ni Ni Ni Ni Ni Ni Ni Ni Ni Ni Ni Ni Ni Ni Ni Ni Ni Ni Ni Ni Ni Ni Ni Pd Pd Mn Mn Pd Pd Mn Mn Pd Pd Mn Mn Pd Pd Mn Mn Pd Pd Mn Mn Pd Pd Mn Mn Pd Pd Mn Mn Pd Pd Mn Mn", "substrate_atoms": 35, "positions_from_the_learned_potential_A": [[-2.45, 2.45, 7.44], [-1.23, 3.68, 9.17], [-2.45, 2.45, 10.91], [-1.23, 3.68, 12.64], [-2.45, 2.45, 14.37], [-1.23, 3.68, 16.11], [-2.45, 2.45, 17.84], [-2.45, 4.91, 7.44], [-1.23, 6.13, 9.17], [-2.45, 4.91, 10.91], [-1.23, 6.13, 12.64], [-2.45, 4.91, 14.37], [-1.23, 6.13, 16.11], [-2.45, 4.91, 17.84], [0.0, 0.0, 7.44], [-3.68, 3.68, 9.17], [0.0, 0.0, 10.91], [-3.68, 3.68, 12.64], [0.0, 0.0, 14.37], [-3.68, 3.68, 16.11], [0.0, 0.0, 17.84], [0.0, 2.45, 7.44], [1.23, 3.68, 9.17], [0.0, 2.45, 10.91], [1.23, 3.68, 12.64], [0.0, 2.45, 14.37], [1.23, 3.68, 16.11], [0.0, 2.45, 17.84], [0.0, 4.91, 7.44], [-1.23, 1.23, 9.17], [0.0, 4.91, 10.91], [-1.23, 1.23, 12.64], [0.0, 4.91, 14.37], [-1.23, 1.23, 16.11], [0.0, 4.91, 17.84], [-2.45, 7.34, 32.88], [-3.68, 4.89, 32.88], [-0.61, 1.82, 31.01], [-3.06, 3.05, 31.01], [-2.45, 7.34, 29.15], [-3.68, 4.89, 29.15], [-0.61, 1.82, 27.28], [-3.06, 3.05, 27.28], [-2.45, 7.34, 25.41], [-3.68, 4.89, 25.41], [-0.61, 1.82, 23.54], [-3.06, 3.05, 23.54], [-2.45, 7.34, 21.67], [-3.68, 4.89, 21.67], [-0.61, 1.82, 19.8], [-3.06, 3.05, 19.8], [-1.22, 3.66, 32.88], [0.0, 6.11, 32.88], [-1.84, 5.5, 31.01], [0.62, 4.27, 31.01], [-1.22, 3.66, 29.15], [0.0, 6.11, 29.15], [-1.84, 5.5, 27.28], [0.62, 4.27, 27.28], [-1.22, 3.66, 25.41], [0.0, 6.11, 25.41], [-1.84, 5.5, 23.54], [0.62, 4.27, 23.54], [-1.22, 3.66, 21.67], [0.0, 6.11, 21.67], [-1.84, 5.5, 19.8], [0.62, 4.27, 19.8]], "relaxed_positions_A": [[-2.45, 2.45, 7.44], [-1.23, 3.68, 9.17], [-2.45, 2.45, 10.91], [-1.23, 3.68, 12.64], [-2.46, 2.45, 14.38], [-1.23, 3.68, 16.1], [-2.41, 2.41, 17.79], [-2.45, 4.91, 7.44], [-1.23, 6.13, 9.17], [-2.45, 4.91, 10.91], [-1.23, 6.13, 12.64], [-2.45, 4.9, 14.38], [-1.24, 6.14, 16.1], [-2.48, 4.88, 17.78], [0.0, 0.0, 7.44], [-3.68, 3.68, 9.17], [0.0, 0.0, 10.91], [-3.68, 3.68, 12.64], [0.0, -0.0, 14.35], [-3.7, 3.65, 16.1], [0.0, -0.01, 17.98], [0.0, 2.45, 7.44], [1.23, 3.68, 9.17], [0.0, 2.45, 10.91], [1.23, 3.68, 12.64], [0.0, 2.45, 14.38], [1.25, 3.7, 16.1], [0.03, 2.47, 17.78], [0.0, 4.91, 7.44], [-1.23, 1.23, 9.17], [0.0, 4.91, 10.91], [-1.23, 1.23, 12.64], [0.0, 4.9, 14.38], [-1.21, 1.21, 16.1], [-0.04, 4.95, 17.79], [-2.45, 7.34, 32.94], [-3.68, 4.89, 32.94], [-0.61, 1.82, 31.07], [-3.06, 3.05, 31.07], [-2.45, 7.34, 29.2], [-3.68, 4.89, 29.2], [-0.61, 1.82, 27.34], [-3.06, 3.05, 27.34], [-2.45, 7.34, 25.47], [-3.68, 4.89, 25.47], [-0.6, 1.83, 23.6], [-3.05, 3.04, 23.6], [-2.45, 7.34, 21.7], [-3.68, 4.89, 21.82], [-0.99, 1.65, 19.75], [-3.24, 3.42, 19.78], [-1.22, 3.66, 32.94], [0.0, 6.12, 32.94], [-1.84, 5.5, 31.07], [0.62, 4.28, 31.07], [-1.22, 3.66, 29.2], [0.0, 6.12, 29.2], [-1.84, 5.5, 27.34], [0.62, 4.28, 27.34], [-1.22, 3.66, 25.47], [0.0, 6.12, 25.47], [-1.85, 5.49, 23.6], [0.61, 4.29, 23.6], [-1.22, 3.66, 21.64], [0.0, 6.12, 21.81], [-1.46, 5.68, 19.75], [0.79, 3.91, 19.78]], "largest_force_eV_per_A": 0.039}, "run_times": ["structure search with the learned potential PET-MAD and D3 (67 atoms): 84 s on 16 vCPUs (AMD EPYC).", "r²SCAN+rVV10 relaxation of a slab in our DFT code, 3 runs (32 to 67 atoms): 159 to 1,434 s each on 16 vCPUs (Intel Xeon).", "r²SCAN+rVV10 single point of a slab in our DFT code, 3 runs (32 to 67 atoms): 67 to 395 s each on 16 vCPUs (AMD EPYC, Intel Xeon)."]}